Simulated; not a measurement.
{"formula": "Rb2KVS4", "space_group": "Pmmn", "property": "electric field gradients and quadrupole couplings", "method": {"name": "r²SCAN+rVV10", "program": "dft", "known_error": "In our tests on 74 crystals, 83 quadrupole couplings of various elements lay typically 10% from the measured ones, and within 25% four times in five, though small ones can be far off."}, "notes": ["The gradients are for atoms at rest. Vzz is the tensor's principal value of largest size. A coupling is the size of eQVzz/h, for the isotope's tabulated quadrupole moment Q (Stone, IAEA, INDC(NDS)-0833, 2021). A site's number counts its element's sites in the structure's order.", "The remaining notes are on the crystal's structure and ground state.", "The gap in r²SCAN+rVV10 is typically 20 to 30% too narrow, by our tests."], "caution": "Some of these results are doubtful; see the notes after them.", "values": {"sites": {"Rb": {"Vzz_1e21_V_per_m2": -2.42, "asymmetry": 0.68, "isotope": "87Rb", "quadrupole_coupling_size_MHz": 7.82, "highest_NQR_line_MHz": 4.2}, "K": {"Vzz_1e21_V_per_m2": -0.9, "asymmetry": 0.14, "isotope": "39K", "quadrupole_coupling_size_MHz": 1.32, "highest_NQR_line_MHz": 0.661}, "V": {"Vzz_1e21_V_per_m2": 1.19, "asymmetry": 0.49, "Vzz_axis": "along a", "isotope": "51V", "quadrupole_coupling_size_MHz": 1.49, "highest_NQR_line_MHz": 0.311}, "S1": {"Vzz_1e21_V_per_m2": -1.05, "asymmetry": 0.88, "isotope": "33S", "quadrupole_coupling_size_MHz": 1.75, "highest_NQR_line_MHz": 0.985}, "S2": {"Vzz_1e21_V_per_m2": 1.69, "asymmetry": 0.79, "isotope": "33S", "quadrupole_coupling_size_MHz": 2.83, "highest_NQR_line_MHz": 1.55}}}, "structure": {"origin_choice": 2, "cell": {"a": 6.718, "b": 10.203, "c": 6.993}, "sites": [["Rb", "4e", 0.25, 0.0032, 0.1886], ["K", "2a", 0.25, 0.25, 0.6169], ["V", "2b", 0.25, 0.75, 0.8126], ["S", "4e", 0.25, 0.5727, 0.6455], ["S", "4f", 0.4971, 0.25, 0.0017]], "relaxed_in": "r²SCAN+rVV10", "starting_structure": "a calculated one from the Alexandria database"}, "ground_state": {"method": "r²SCAN+rVV10", "program": "dft", "energy_above_hull_meV_per_atom": 56, "magnetic_order": "none"}, "notes_on_the_results": {"notes": ["By Löwdin's projections, V's d orbitals hold 3.73 electrons, and dxy + dx²−y² − (dxz + dyz)/2 − dz² is +0.02, with z along the axis of Vzz. These counts move charge from anions to cations, so they compare only between sites with like neighbours, and to about 0.03 electron. A positive imbalance makes Vzz more positive, but uneven p orbitals, which aren't counted, often outweigh it.", "Where the asymmetry is near 1, Vzz's sign and axis say little."]}, "run_times": {"this_property": ["r²SCAN+rVV10 single point with electric field gradients (16 atoms, 90 k-points): 6 s on 16 vCPUs (AMD EPYC).", "r²SCAN+rVV10 single point (16 atoms, 90 k-points): 8 s on 16 vCPUs (AMD EPYC).", "Together these used 3.7 vCPU-minutes."]}}